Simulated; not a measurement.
{"formula": "LaCu13", "space_group": "Fm-3c", "property": "surface energy and work function", "of": {"face": "(1 1 1)", "terminations": ["half a plane of Cu, with La at 0.30 Å beneath it as cut", "half a plane of Cu, with 3 Cu at 0.93 Å and Cu at 1.35 Å beneath it as cut"]}, "method": {"name": "r²SCAN on a slab", "program": "dft", "known_error": "In our r²SCAN tests, work functions were 0.2 eV too low on average and up to 0.7 (37 faces of 16 crystals), and five elements' mean surface energies within 21% of measurement; compounds' are untested."}, "notes": ["The surface stress is rough: in our test on one face of a metal, it went from 0.8 to 1.9 N/m with the mesh and the thickness.", "The cut leaves half of one plane on each side, and a face that ends in a whole plane can have very different values.", "The cut breaks 47.3 Cu–Cu (2.45 to 2.67 Å) and 21.0 La–Cu (3.35 Å) bonds per nm², for the two new faces together.", "The slab's two sides differ, so its energy and stress are their means, and any pair of numbers is in the order of the terminations.", "The slab is bare and stoichiometric. A learned potential (PET-OMat) chose its cut and starting positions, from which r²SCAN relaxed it, with its middle held. A reconstruction may have been missed, and no other thickness was tried."], "values": {"mean_surface_energy_J_per_m2": 1.58, "work_function_eV": [3.6, 4.38], "mean_tensile_surface_stress_averaged_over_directions_N_per_m": 0.7, "outer_atoms_move_out_from_slab_middle_A": [{"Cu": -0.09}, {"Cu": -0.42}]}, "structure": {"cell": {"a": 11.477}, "sites": [["La", "8a", 0.25, 0.25, 0.25], ["Cu", "8b", 0, 0, 0], ["Cu", "96i", 0, 0.1162, 0.1797]], "relaxed_in": "r²SCAN", "starting_structure": "a calculated one from the Materials Project", "slab": {"atoms": 112, "thickness_A": 13.3, "surface_cell": {"a": 8.12, "b": 14.06, "gamma": 90.0}}}, "ground_state": {"method": "r²SCAN", "program": "dft", "energy_above_hull_meV_per_atom": 0, "magnetic_order": "none"}, "notes_on_the_results": {"notes": ["Another cut of this face gives 1.59 J/m², as the mean of its two sides.", "Another cut of this face gives 1.58 J/m²."]}, "run_times": {"this_property": ["The learned potential PET-OMat, first guess at the structure, which DFT may not use (28 atoms): 8 s on 4 vCPUs (Intel Xeon).", "The learned potential PET-OMat, screening and relaxations of candidate slabs, 3 runs (at most 112 atoms): from 84 s (1 face) to 3.2 min (6 faces) on 16 vCPUs, summing to 7.4 min.", "r²SCAN relaxation in a fixed cell, 7 runs (cell with vacuum): from 27 s (56 atoms, 25 k-points, 4 steps) to 8.8 min (112 atoms, 15 k-points, 5 steps) on 16 vCPUs, summing to 22 min.", "r²SCAN single point, 11 runs: from 44 s (56 atoms, 49 k-points, cell with vacuum) to 6.7 min (56 atoms, 280 k-points) on 16 vCPUs, summing to 29 min.", "Together these used 16 vCPU-hours.", "These runs were for 7 cuts of its faces together."]}}